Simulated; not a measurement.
{"formula": "Cs2BeGeSe4", "space_group": "Fddd", "property": "relaxed structure and formation energy", "method": {"name": "r²SCAN+rVV10", "program": "dft"}, "notes": ["A learned potential took the relaxation's first steps, and DFT finished it. No distortion of lower symmetry was looked for, except any that an order of spins or orbitals brings, so the crystal may be unstable against one.", "The hull is built from a list of measured and predicted phases of these elements, in the same method. Most of those were relaxed by a learned potential and then loosely by DFT, which in a few left the potential's cell as it was.", "The formation energy is relative to bcc Cs, hcp Be, diamond Ge and trigonal Se.", "Our list of phases has no other structure of this formula, so none was compared.", "The gap in r²SCAN+rVV10 is typically 20 to 30% too narrow, by our tests."], "structure": {"origin_choice": 2, "cell": {"a": 5.926, "b": 13.652, "c": 25.255}, "sites": [["Cs", "16g", 0.125, 0.125, 0.3039], ["Be", "8a", 0.125, 0.125, 0.125], ["Ge", "8b", 0.125, 0.125, 0.625], ["Se", "32h", 0.1162, 0.2846, 0.4255]], "relaxed_in": "r²SCAN+rVV10", "before_relaxation": {"source": "a calculated one from the Alexandria database", "space_group": "Fddd", "origin_choice": 2, "cell": {"a": 5.99, "b": 14.424, "c": 25.934}, "sites": [["Cs", "16g", 0.125, 0.125, 0.3044], ["Be", "8a", 0.125, 0.125, 0.125], ["Ge", "8b", 0.125, 0.125, 0.625], ["Se", "32h", 0.1138, 0.2873, 0.4238]]}}, "values": {"formation_energy_eV_per_atom": -1.032, "energy_above_hull_meV_per_atom": 7, "cohesive_energy_eV_per_atom": 3.57, "band_gap_eV": 2.26, "gap_is_direct": false, "least_direct_gap_eV": 2.39, "density_g_per_cm3": 4.31, "volume_Å3_per_atom": 31.93, "magnetic_order": "none", "dimensions_of_bonding": 3, "is_polar": false, "nearest_neighbours_Å": {"Be–Se": 2.28, "Ge–Se": 2.35, "Cs–Se": 3.67}, "neighbours": {"Cs": "8 Se (2 at 3.67, 2 at 3.75 and 4 at 3.76 Å)", "Be": "4 Se at 2.28 Å [BeSe₄ tetrahedron, angles 102 to 114°]", "Ge": "4 Se at 2.35 Å [GeSe₄ tetrahedron, angles 98 to 116°]", "Se": "1 Be at 2.28 Å, 1 Ge at 2.35 Å and 4 Cs (1 at 3.67, 1 at 3.75 and 2 at 3.76 Å)"}, "shortest_distances_of_other_pairs_Å": {"Be–Ge": 2.96}, "lowest_mixture_of_other_formulas": [{"formula": "Cs2GeSe3", "space_group": "C2/m", "share_of_atoms": 0.75, "formation_energy_eV_per_atom": -1.071, "structure_is_from": "the Materials Project"}, {"formula": "BeSe", "space_group": "F-43m", "share_of_atoms": 0.25, "formation_energy_eV_per_atom": -0.943, "structure_is_from": "the Materials Project"}], "energy_above_that_mixture_meV_per_atom": 7}, "notes_on_the_results": {"notes": ["Through its 4 Se, Be shares edges with 2 Ge. Through its 4 Se, Ge shares edges with 2 Be. That count leaves out Cs.", "The relaxed crystal is itself among the listed phases, one from Alexandria.", "No moments survive from a start with parallel spins.", "The band gap is indirect, from Γ to a point near k = (0.4, 1, 0.33). The least direct gap lies at Γ. Here k is in the reciprocal axes of the conventional cell."], "on_the_method": {"known_error": "On compounds with a large volume per atom in our tests, it missed measured formation enthalpies by 0.06 eV per atom and volumes by 1.7% on average. Its competing phases and elements may have used any of our builds. Put on one zero, their energies agreed within 0.13 meV per atom in nine of ten, but about one magnetic run in fifty ended in another state."}}, "run_times": {"relaxation_and_ground_state": ["The learned potential PET-MAD, first guess at the structure, which DFT may not use (16 atoms): 11 s on 4 vCPUs (AMD EPYC).", "r²SCAN+rVV10 single point (16 atoms, 20 k-points, spin-polarised): 46 s on 4 vCPUs (Intel Xeon).", "r²SCAN+rVV10 single point (16 atoms, 80 k-points): 15 s on 16 vCPUs (Intel Xeon).", "r²SCAN+rVV10 relaxation (16 atoms, 20 k-points, 6 steps): 9 s on 16 vCPUs (AMD EPYC).", "r²SCAN+rVV10 single point with band energies, 2 runs (16 atoms, 20 k-points): 6 s (bands at 14 k-points) and 29 s (bands at 45 k-points) on 16 vCPUs.", "Together these used 20 vCPU-minutes."]}}